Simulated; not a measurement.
{"formula": "Cd4Al6MoO16", "space_group": "I-43m", "property": "infrared spectrum", "method": {"name": "r²SCAN, from the harmonic vibrations at Γ and the Born charges", "program": "dft", "known_error": "In our tests of r²SCAN on 200 measured infrared and Raman lines of 41 crystals, half of the frequencies were within 1.6% and nine in ten within 7%, soft ones worst, but no intensity was compared with a measurement."}, "notes": ["By symmetry, the optical modes are 4A1 + 6E, seen in Raman spectra alone; 12T2, seen in both Raman and infrared spectra; and 2A2 + 8T1, seen in neither.", "Only a few kinds of bond are examined in naming a mode's motion, so it may also stretch others.", "The lines are at their harmonic, transverse frequencies, and a negative one is imaginary. Stability away from Γ wasn't calculated. Intensities are areas, averaged over directions and for a mole of the formula as it's written. A relative one has the largest as 100, and is null where symmetry forbids the line. Only the main shares of the kinetic energy are given.", "The remaining notes are on the crystal's structure and ground state.", "In a wide-gap oxide of Ti, V, Nb, Ta, Mo or W, the gap in r²SCAN is typically 0 to 15% below the measured edge of absorption, by our tests."], "caution": "Some of these results are doubtful; see the notes after them.", "values": {"infrared_active_lines": 12, "strongest_line_cm-1": 835, "its_intensity_km_per_mol": 5774, "total_intensity_km_per_mol": 16535, "highest_polar_longitudinal_frequency_cm-1": 947, "lines": [{"frequency_cm-1": -22, "symmetry": "T1", "relative_intensity": null, "raman_active": false, "kinetic_energy": "O 92%"}, {"frequency_cm-1": 50, "symmetry": "T2", "relative_intensity": 0, "raman_active": true, "kinetic_energy": "Cd 61%, Mo 18%, O 15%"}, {"frequency_cm-1": 98, "symmetry": "T1", "relative_intensity": null, "raman_active": false, "kinetic_energy": "Cd 61%, O 29%"}, {"frequency_cm-1": 101, "symmetry": "A1", "relative_intensity": null, "raman_active": true, "kinetic_energy": "Cd 100%"}, {"frequency_cm-1": 132, "symmetry": "T2", "relative_intensity": 8, "raman_active": true, "kinetic_energy": "O 45%, Cd 33%, Al 22%"}, {"frequency_cm-1": 132, "symmetry": "E", "relative_intensity": null, "raman_active": true, "kinetic_energy": "Cd 97%"}, {"frequency_cm-1": 141, "symmetry": "T2", "relative_intensity": 4, "raman_active": true, "kinetic_energy": "Cd 40%, O 35%, Mo 25%"}, {"frequency_cm-1": 162, "symmetry": "T1", "relative_intensity": null, "raman_active": false, "kinetic_energy": "O 62%, Al 20%, Cd 18%"}, {"frequency_cm-1": 171, "symmetry": "A2", "relative_intensity": null, "raman_active": false, "kinetic_energy": "Al 72%, O 28%"}, {"frequency_cm-1": 224, "symmetry": "A1", "relative_intensity": null, "raman_active": true, "kinetic_energy": "O 100%"}, {"frequency_cm-1": 244, "symmetry": "E", "relative_intensity": null, "raman_active": true, "kinetic_energy": "O 88%"}, {"frequency_cm-1": 263, "symmetry": "T2", "relative_intensity": 1, "raman_active": true, "kinetic_energy": "O 88%"}, {"frequency_cm-1": 290, "symmetry": "E", "relative_intensity": null, "raman_active": true, "kinetic_energy": "O 97%"}, {"frequency_cm-1": 309, "symmetry": "T2", "relative_intensity": 1, "raman_active": true, "kinetic_energy": "O 77%"}, {"frequency_cm-1": 315, "symmetry": "T2", "relative_intensity": 2, "raman_active": true, "kinetic_energy": "O 70%, Mo 26%"}, {"frequency_cm-1": 319, "symmetry": "T1", "relative_intensity": null, "raman_active": false, "kinetic_energy": "O 57%, Al 39%"}, {"frequency_cm-1": 371, "symmetry": "T1", "relative_intensity": null, "raman_active": false, "kinetic_energy": "Al 54%, O 37%"}, {"frequency_cm-1": 384, "symmetry": "T2", "relative_intensity": 20, "raman_active": true, "kinetic_energy": "O 58%, Al 41%"}, {"frequency_cm-1": 437, "symmetry": "T2", "relative_intensity": 24, "raman_active": true, "kinetic_energy": "O 60%, Al 36%"}, {"frequency_cm-1": 495, "symmetry": "E", "relative_intensity": null, "raman_active": true, "kinetic_energy": "Al 50%, O 49%"}, {"frequency_cm-1": 534, "symmetry": "A1", "relative_intensity": null, "raman_active": true, "kinetic_energy": "O 100%"}, {"frequency_cm-1": 540, "symmetry": "T1", "relative_intensity": null, "raman_active": false, "kinetic_energy": "O 68%, Al 31%"}, {"frequency_cm-1": 553, "symmetry": "E", "relative_intensity": null, "raman_active": true, "kinetic_energy": "O 77%, Al 22%"}, {"frequency_cm-1": 635, "symmetry": "T2", "relative_intensity": 61, "raman_active": true, "kinetic_energy": "Al 68%, O 32%", "motion": "stretches Al–O"}, {"frequency_cm-1": 674, "symmetry": "T2", "relative_intensity": 2, "raman_active": true, "kinetic_energy": "Al 60%, O 39%", "motion": "stretches Al–O"}, {"frequency_cm-1": 816, "symmetry": "A2", "relative_intensity": null, "raman_active": false, "kinetic_energy": "O 72%, Al 28%", "motion": "stretches Al–O"}, {"frequency_cm-1": 835, "symmetry": "T2", "relative_intensity": 100, "raman_active": true, "kinetic_energy": "O 73%, Al 27%", "motion": "stretches Al–O"}, {"frequency_cm-1": 848, "symmetry": "T1", "relative_intensity": null, "raman_active": false, "kinetic_energy": "O 74%, Al 26%", "motion": "stretches Al–O"}, {"frequency_cm-1": 871, "symmetry": "E", "relative_intensity": null, "raman_active": true, "kinetic_energy": "O 86%", "motion": "stretches Al–O"}, {"frequency_cm-1": 877, "symmetry": "T2", "relative_intensity": 62, "raman_active": true, "kinetic_energy": "O 81%, Mo 17%", "motion": "stretches Mo–O"}, {"frequency_cm-1": 888, "symmetry": "T1", "relative_intensity": null, "raman_active": false, "kinetic_energy": "O 80%, Al 20%", "motion": "stretches Al–O"}, {"frequency_cm-1": 964, "symmetry": "A1", "relative_intensity": null, "raman_active": true, "kinetic_energy": "O 100%", "motion": "stretches Mo–O"}]}, "structure": {"cell": {"a": 9.209}, "sites": [["Cd", "8c", 0.2504, 0.2504, 0.2504], ["Al", "12d", 0.25, 0.5, 0], ["Mo", "2a", 0, 0, 0], ["O", "8c", 0.1105, 0.1105, 0.1105], ["O", "24g", 0.1444, 0.1444, 0.5658]], "relaxed_in": "r²SCAN", "starting_structure": "a calculated one from the Materials Cloud three-dimensional crystals database, as copied in the data set Massive Atomic Diversity"}, "ground_state": {"method": "r²SCAN", "program": "dft", "energy_above_hull_meV_per_atom": 39, "magnetic_order": "none"}, "notes_on_the_results": {"notes": ["The Born charges, as means over directions and each element's atoms, are 2.33 for Cd, 2.59 for Al, 3.82 for Mo and −1.79 for O. A line's dipole needn't follow from the mean Born charges, since their principal values run from −3.57 to −0.72 for O. A flat surface's strongest phonon polariton, at which the permittivity is −1, lies at 924 cm⁻¹, and most of its motion is that of lines of higher frequency than the one at 835 cm⁻¹.", "The lowest vibration at Γ, at 22i cm⁻¹, is too near zero to tell whether the crystal would distort."]}, "run_times": {"this_property": ["r²SCAN DFPT Γ-point phonons, permittivity and Born charges with their ground state (27 atoms, 3×3×3 k-mesh, further k-points of its own for the field's response): 53 s on 16 vCPUs (AMD EPYC)."]}}